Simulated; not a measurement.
{"title": "The residual resistivity of CuAl2 (θ phase) with Ti on sites of Al, 2.9 for each 100 of all its sites, which is 4% of its Al sites", "composition, at.%": {"Cu": 33.3, "Al": 63.8, "Ti": 2.9}, "the perfect crystal": "CuAl2 (θ phase), I4/mcm (140)", "series": ["The residual resistivity of CuAl2 (θ phase) with Ti on sites of Al", "The residual resistivity of CuAl2 (θ phase) with defects, about 3 for each 100 of all the crystal's sites", "The residual resistivity of aluminides with Ti on sites of Al, about 3 for each 100 of all the crystal's sites"], "method": "The Kubo–Greenwood formula, summed by our own script on the levels and velocities of plane-wave PAW DFT in VASP 6.6.1, in r²SCAN, PBEsol and LDA, all on structures that PBEsol relaxed at 400 eV on 2×2×2 k-points. Each method has one self-consistent run on each cell, on 8 other inequivalent k-points, at 400 eV, with a Gaussian smearing of 0.1 eV and the PBE PAW datasets Al, Ti_pv and Cu. The runs have no spin, and no moments were tried. A periodic cell conducts perfectly by itself, so each one's conductivity, as a mean over directions, was summed with an added scattering rate η of 0.1 to 0.5 eV (a Lorentzian's half width), and fitted to 1/(ρ + aη) + cη. The result is the cells' mean ρ, and the extrapolation is our own. The atoms are at rest, so it leaves out phonons, as well as grain boundaries, surfaces, spin–orbit coupling and localisation beyond the cell.", "structures found by": "Three supercells of different shapes each had 70 Cu and 140 Al sites. In each, 6 random Al atoms were replaced by Ti. Each cell was shaken and relaxed on the learned potential PET-MAD, and PBEsol then relaxed its atoms and its cell. The disorder is frozen in, and wasn't annealed. We didn't calculate whether the crystal would hold so much, or would hold it in this form, so a real film may instead have other defects, clusters or a second phase.", "our tests": "We compared about 680 of our results with about 3 defects for each 100 sites, in PBEsol, with the dilute limit by another method and program, which they needn't match exactly. In hosts with ample carriers, about 530 defects with no spin gave a median of 0.99 times that limit, with four fifths between 0.78 and 1.22 times, and all between 0.3 and 2.5. Another 70 weak scatterers, whose limit is under 5 µΩ·cm, gave 0.8 to 2.3 times, and 34 that were run with spin 0.2 to 1.9. In semimetals and other hosts with few carriers, 46 gave 0.1 to 3.3 times. That leaves out the cases that we call unresolved and ten whose guests lay in another place, and no larger amount was compared. The functionals share these errors, so their spread is no bound on them.", "lab check": "This method narrowly passed its lab check on crystals. r²SCAN (or PBEsol, for three with moments) was off by a factor of 1.32 on average, where our limit for passing is 1.35, against the measured residual resistivities of 21 crystals with 2 to 26% of vacancies or solutes. It gave 0.6 to 1.3 times the measured value, but 3.5 times for one nitride whose perfect crystal is unstable. It put in the right order all ten pairs that differ only in amount, and whose measured values differ by over 20%. None had interstitials or exchanged atoms, and none was of NiAl, TiN, Ru, Mo, Rh or Ir.", "results": {"r²SCAN": {"the residual resistivity, in µΩ·cm": 31.4, "the same from each cell alone, µΩ·cm": [30.7, 29.5, 33.8], "the same from η of 0.2 to 0.6 eV, µΩ·cm": 32.6, "the same for the perfect crystal, which should give zero, µΩ·cm": 0.8, "states at the Fermi level, per eV and atom": 0.33, "the perfect crystal's states there": 0.29}, "PBEsol": {"the residual resistivity, in µΩ·cm": 30.4, "the same from each cell alone, µΩ·cm": [30.1, 28.7, 32.2], "the same from η of 0.2 to 0.6 eV, µΩ·cm": 31.6, "the same for the perfect crystal, which should give zero, µΩ·cm": 0.7, "states at the Fermi level, per eV and atom": 0.36, "the perfect crystal's states there": 0.31}, "LDA": {"the residual resistivity, in µΩ·cm": 30.3, "the same from each cell alone, µΩ·cm": [30.0, 28.7, 32.1], "the same from η of 0.2 to 0.6 eV, µΩ·cm": 31.5, "the same for the perfect crystal, which should give zero, µΩ·cm": 0.7, "states at the Fermi level, per eV and atom": 0.36, "the perfect crystal's states there": 0.31}}, "the methods' range, as % of their mean": 4, "the resistivity over the number of defects for each 100 of all the sites, µΩ·cm": {"r²SCAN": 11, "PBEsol": 11, "LDA": 11}, "each element's rough share of the states at the Fermi level within the atoms' spheres, in r²SCAN, %": {"Cu": 45, "Al": 34, "Ti": 22}, "the relaxed cells, in PBEsol": {"density, g/cm³": 4.57, "the perfect crystal's density, g/cm³": 4.49, "swelling over the perfect crystal with as many sites, % by volume (unsure by 0.5 points or more)": -0.3, "the largest principal strain of any cell against the perfect crystal, at equal volumes, % (unsure by up to 2 points)": 0.6, "rms move of the atoms from their sites, Å": 0.09, "shortest and typical distance from an atom of the first element to the nearest of the second, Å": {"Ti–Ti": [3.43, 5.07], "Ti–Cu": [2.61, 2.65], "Ti–Al": [2.64, 2.7], "Cu–Cu": [2.36, 2.4], "Cu–Al": [2.45, 2.52], "Al–Al": [2.62, 2.7]}}, "the first cell": {"vectors, Å": [[-11.947, -5.957, 4.766], [-6.039, 12.014, -4.804], [-2.997, -9.008, -12.032]], "atoms, Å": [["Al", -15.96, -6.92, -7.27], ["Al", -16.01, -4.99, -9.65], ["Al", -17.07, -3.88, -7.28], ["Al", -14.09, 0.94, -12.04], ["Al", -12.95, -3.94, -9.68], ["Al", -12.86, -2.1, -12.06], ["Al", -14.12, -0.98, -9.66], ["Al", -5.07, -8.05, -9.63], ["Al", -10.02, -1.02, -12.04], ["Al", -10.05, 0.91, -14.41], ["Al", -11.16, 2.08, -12.0], ["Al", -14.06, -5.0, -7.24], ["Al", -12.91, -9.86, -4.89], ["Al", -12.87, -7.95, -7.26], ["Al", -14.01, -6.88, -4.85], ["Al", -11.06, -2.02, -9.61], ["Al", -9.97, -5.03, -9.62], ["Al", -11.03, -3.94, -7.25], ["Al", -8.18, 0.93, -11.96], ["Al", -6.89, -3.93, -9.61], ["Al", -6.95, -2.09, -11.97], ["Al", -8.11, -0.88, -9.62], ["Al", -7.88, -4.89, -7.24], ["Al", -13.0, 2.04, -9.61], ["Al", -7.01, -8.02, -7.24], ["Al", -8.06, -6.97, -4.85], ["Al", -5.05, -2.03, -9.61], ["Al", -3.95, -6.85, -7.24], ["Al", -3.95, -4.99, -9.59], ["Al", -10.99, -7.97, -4.89], ["Al", -16.05, -0.97, -7.34], ["Al", -16.02, 0.93, -9.65], ["Al", -17.07, 2.1, -7.25], ["Al", -14.12, 0.94, -7.21], ["Al", -12.96, -3.92, -4.82], ["Al", -12.97, -2.04, -7.25], ["Al", -14.08, -0.92, -4.84], ["Al", -11.1, 3.97, -9.62], ["Al", -9.98, -0.89, -7.22], ["Al", -10.02, 1.02, -9.63], ["Al", -11.08, 2.08, -7.24], ["Al", -2.04, -4.9, -7.15], ["Al", -7.02, 2.1, -9.65], ["Al", -18.95, -1.97, -7.3], ["Al", -8.07, 5.16, -9.61], ["Al", -11.06, -2.01, -4.83], ["Al", -9.88, -6.9, -2.49], ["Al", -9.92, -5.04, -4.88], ["Al", -10.99, -3.9, -2.47], ["Al", -8.08, 1.03, -7.22], ["Al", -6.88, -3.92, -4.86], ["Al", -7.01, -1.94, -7.22], ["Al", -8.06, -0.89, -4.82], ["Al", -17.02, -1.97, -4.86], ["Al", -4.02, -0.96, -7.25], ["Al", -15.94, -5.0, -4.87], ["Al", -5.09, 2.1, -7.23], ["Al", -5.02, -2.04, -4.88], ["Al", -9.92, 5.14, -7.23], ["Al", -3.91, -4.94, -4.85], ["Al", -4.98, -3.95, -2.39], ["Al", -14.01, -5.02, -2.42], ["Al", -12.87, -7.98, -2.46], ["Al", -13.9, -6.91, -0.03], ["Al", -10.76, -7.76, -0.02], ["Al", -15.95, -0.94, -2.45], ["Al", -15.97, 1.02, -4.86], ["Al", -17.04, 2.09, -2.44], ["Al", -7.98, -5.02, -2.45], ["Al", -12.97, 2.05, -4.83], ["Al", -12.97, 3.99, -7.27], ["Al", -14.02, 5.08, -4.84], ["Al", -14.06, 0.98, -2.41], ["Al", -12.88, -3.91, -0.05], ["Al", -12.94, -2.03, -2.44], ["Al", -14.03, -0.92, -0.02], ["Al", -11.06, 3.95, -4.84], ["Al", -9.94, -0.93, -2.46], ["Al", -10.0, 0.97, -4.86], ["Al", -11.07, 2.05, -2.42], ["Al", -7.99, 7.06, -7.3], ["Al", -6.98, 2.09, -4.81], ["Al", -7.01, 4.03, -7.23], ["Al", -7.99, 5.02, -4.66], ["Al", -10.98, -1.99, -0.04], ["Al", -15.87, 5.16, -2.36], ["Al", -9.88, -4.98, -0.04], ["Al", -10.95, -3.88, 2.4], ["Al", -8.02, 0.95, -2.44], ["Al", -6.89, -3.95, -0.04], ["Al", -6.92, -2.05, -2.46], ["Al", -8.02, -0.93, -0.05], ["Al", -5.04, 3.94, -4.78], ["Al", -3.94, -0.97, -2.43], ["Al", -3.91, 0.89, -4.89], ["Al", -4.83, 1.83, -2.42], ["Al", -2.01, 0.92, -2.39], ["Al", -7.04, 7.97, -4.77], ["Al", -6.96, 9.95, -7.2], ["Al", -2.05, -0.98, -0.01], ["Al", -13.97, 7.05, -2.43], ["Al", -12.98, 2.06, -0.03], ["Al", -12.93, 3.99, -2.39], ["Al", -17.05, -3.9, -12.02], ["Al", -5.0, -2.04, -0.01], ["Al", -9.95, 4.95, -2.44], ["Al", -9.88, 6.94, -4.79], ["Al", -11.01, 8.03, -2.4], ["Al", -14.06, -5.07, -12.08], ["Al", -12.87, -9.87, -9.7], ["Al", -9.95, 0.96, -0.02], ["Al", -14.05, -6.88, -9.66], ["Al", -6.96, 2.05, -0.06], ["Al", -10.96, -4.03, -12.17], ["Al", -17.11, 3.94, -0.07], ["Al", -3.95, 4.98, -2.39], ["Al", -15.94, 0.98, -0.07], ["Al", -8.14, -1.02, -14.43], ["Al", -10.97, -7.93, -9.6], ["Al", -15.99, -0.99, -12.0], ["Al", -9.86, -11.05, -9.68], ["Al", -11.0, -9.87, -7.25], ["Al", -8.06, -5.08, -12.03], ["Al", -6.97, -9.98, -9.63], ["Al", -3.91, 0.91, 0.03], ["Al", -8.09, -6.94, -9.61], ["Al", -17.02, -8.03, -9.64], ["Al", -3.93, -6.98, -11.99], ["Al", -12.87, -2.0, 2.37], ["Al", -5.01, -3.99, -12.03], ["Al", -14.0, -10.98, -7.27], ["Al", -19.13, -4.1, -9.63], ["Al", -18.92, -1.98, -12.05], ["Al", -14.03, -12.92, -4.89], ["Ti", -17.25, -2.17, -9.69], ["Ti", -9.79, -6.79, -7.22], ["Ti", -5.1, -3.85, -7.22], ["Ti", -18.67, 2.36, -4.84], ["Ti", -8.1, 6.89, -2.39], ["Ti", -6.73, 3.71, -2.44], ["Cu", -18.05, -6.02, -8.44], ["Cu", -6.05, 0.02, -10.82], ["Cu", -14.96, -3.02, -10.87], ["Cu", -15.01, -3.0, -8.45], ["Cu", -12.05, 0.02, -13.2], ["Cu", -12.06, -0.01, -10.8], ["Cu", -14.94, -8.92, -6.09], ["Cu", -14.92, -8.89, -3.69], ["Cu", -12.02, -5.93, -8.46], ["Cu", -12.01, -5.92, -6.03], ["Cu", -8.97, -3.02, -10.77], ["Cu", -9.02, -2.92, -8.42], ["Cu", -8.98, -9.06, -6.03], ["Cu", -15.04, 2.99, -8.43], ["Cu", -5.99, -6.02, -8.45], ["Cu", -5.98, -6.02, -6.01], ["Cu", -18.1, 0.09, -8.47], ["Cu", -18.0, 0.06, -6.07], ["Cu", -15.0, -2.95, -6.04], ["Cu", -14.98, -2.98, -3.64], ["Cu", -12.07, 0.02, -8.42], ["Cu", -12.04, 0.02, -6.03], ["Cu", -9.05, 3.1, -10.84], ["Cu", -9.03, 3.07, -8.44], ["Cu", -11.96, -5.94, -3.62], ["Cu", -11.91, -5.9, -1.24], ["Cu", -9.03, -2.92, -6.03], ["Cu", -8.95, -3.0, -3.67], ["Cu", -6.05, 0.08, -8.43], ["Cu", -6.04, 0.09, -6.03], ["Cu", -5.96, -5.98, -3.63], ["Cu", -11.97, 6.01, -6.02], ["Cu", -2.95, -2.89, -6.02], ["Cu", -2.97, -2.95, -3.61], ["Cu", -6.0, 6.01, -8.43], ["Cu", -6.02, 5.99, -6.01], ["Cu", -14.96, 3.05, -6.03], ["Cu", -14.96, 3.05, -3.61], ["Cu", -14.98, -2.97, -1.23], ["Cu", -2.94, 2.96, -3.61], ["Cu", -12.03, 0.02, -3.63], ["Cu", -12.0, 0.01, -1.23], ["Cu", -9.03, 3.07, -6.03], ["Cu", -9.04, 2.94, -3.64], ["Cu", -11.9, -5.9, 1.19], ["Cu", -11.91, -5.96, 3.58], ["Cu", -8.95, -2.97, -1.27], ["Cu", -8.93, -2.96, 1.14], ["Cu", -5.98, -0.03, -3.66], ["Cu", -5.97, -0.05, -1.23], ["Cu", -9.02, 9.02, -6.01], ["Cu", -9.05, 9.04, -3.6], ["Cu", -15.01, 3.06, -1.22], ["Cu", -18.03, -6.02, -10.86], ["Cu", -11.99, 6.0, -3.64], ["Cu", -11.97, 6.0, -1.23], ["Cu", -11.98, 0.05, 1.17], ["Cu", -14.93, -8.94, -8.48], ["Cu", -9.02, 2.94, -1.23], ["Cu", -12.01, -5.98, -10.88], ["Cu", -5.94, 5.96, -3.6], ["Cu", -8.93, -3.05, -13.2], ["Cu", -11.91, -11.91, -8.49], ["Cu", -11.99, -11.92, -6.09], ["Cu", -8.99, -8.98, -10.87], ["Cu", -8.98, -9.01, -8.46], ["Cu", -2.94, 2.96, -1.19], ["Cu", -6.03, -6.01, -10.84], ["Cu", -9.08, 2.96, -15.62], ["Cu", -9.13, 3.0, -13.21]]}, "run_times": ["relaxations with the learned potential PET-MAD, and not DFT, 4 runs (210 atoms): 39 to 48 s each on 4 vCPUs (AMD EPYC, Intel Xeon).", "PBEsol relaxation, in VASP, 6 runs (210 atoms): 405 to 5,206 s each on 32 vCPUs (AMD EPYC, Intel Xeon).", "r²SCAN single point with optical matrix elements, in VASP, 6 runs (210 atoms): 1,344 to 4,096 s each on 32 vCPUs (AMD EPYC, Intel Xeon).", "PBEsol single point with optical matrix elements, in VASP, 6 runs (210 atoms): 1,406 to 2,369 s each on 32 vCPUs (AMD EPYC, Intel Xeon).", "LDA single point with optical matrix elements, in VASP, 6 runs (210 atoms): 1,143 to 2,333 s each on 32 vCPUs (AMD EPYC)."]}